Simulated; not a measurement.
{"formula": "CaCu3Mn4O12", "space_group": "Im-3", "property": "phonon spectrum", "method": {"name": "harmonic phonons by finite displacements in r²SCAN+U", "program": "The DFT code for the forces and phonopy 4.13 for the interpolation, with our own scripts for the force constants and sums", "known_error": "In our tests on crystals that r²SCAN makes magnetic metals, the highest optical frequency at Γ, without any longitudinal shift, was typically 4% from the measured one and at worst 19% (12 crystals), but it gave a stable ferromagnet (hcp Co) a large imaginary mode in two programs."}, "notes": ["The force constants are from frozen waves at 3 distinct wavevectors, on a superlattice that is at least 12 Å across.", "The electrons are smeared by 0.15 eV, which weakens any anomaly that comes from the Fermi surface.", "The sums over the modes are given whether or not the crystal survives to each temperature, and leave out anharmonicity, thermal expansion, the electrons' part and the spins' part.", "The forces are those of its calculated ferrimagnetic order at 0 K.", "The k-points can move a metal's low modes far: in our tests a denser mesh raised one by half in one metal, and made a large imaginary one real in another.", "An instability that the Fermi surface causes between the calculated wavevectors could be missed, as could a weak one to a uniform strain.", "The Debye temperature is that of a Debye spectrum with the same mean frequency, and can lie far from the usual one, which rests on the sound waves.", "The dispersion's lines are in the reciprocal axes of the conventional cell, and run from Γ up to the wave that doubles the primitive cell. A point with * is interpolated, which is least sure for the lowest branches, and can make a real mode imaginary.", "The remaining notes are on the crystal's structure and ground state.", "r²SCAN binds monovalent Cu in oxides too weakly against divalent Cu and the metal, by about 0.1 eV for each Cu atom in our test against measurement. So it makes Cu₂O unstable against CuO and Cu, though the real one is stable.", "r²SCAN+U can choose the wrong magnetic order, or give one to a crystal that really has none."], "caution": "Some of these results are doubtful; see the notes after them.", "structure": {"cell": {"a": 7.2}, "sites": [["Ca", "2a", 0, 0, 0], ["Cu", "6b", 0, 0.5, 0.5], ["Mn", "8c", 0.25, 0.25, 0.25], ["O", "24g", 0, 0.1813, 0.302]], "relaxed_in": "r²SCAN+U (U = 1.7 eV on Mn)", "starting_structure": "a measured one from the Crystallography Open Database"}, "values": {"has_imaginary_modes": false, "highest_frequency_cm-1": 707, "optical_frequencies_at_gamma_cm-1": [146, 146, 146, 187, 187, 187, 194, 194, 194, 223, 223, 247, 247, 247, 255, 255, 255, 255, 286, 286, 286, 290, 290, 317, 317, 317, 376, 376, 376, 424, 424, 424, 434, 458, 458, 458, 512, 513, 523, 523, 527, 527, 527, 569, 569, 569, 570, 570, 570, 580, 580, 606, 606, 606, 680, 680, 680], "frequencies_at_zone_boundary_cm-1": {"N": [132, 134, 139, 140, 159, 163, 165, 183, 191, 194, 204, 208, 215, 218, 232, 246, 256, 258, 274, 274, 286, 287, 294, 295, 314, 317, 320, 331, 338, 354, 362, 370, 374, 382, 404, 452, 465, 477, 483, 500, 514, 531, 542, 544, 549, 550, 554, 559, 562, 566, 572, 577, 592, 595, 595, 601, 675, 677, 689, 694], "H": [157, 157, 157, 162, 162, 162, 189, 189, 189, 190, 190, 190, 207, 207, 207, 239, 239, 239, 261, 261, 261, 272, 272, 272, 312, 332, 332, 350, 350, 350, 369, 369, 369, 373, 373, 474, 474, 474, 476, 507, 507, 507, 510, 510, 510, 544, 544, 544, 571, 571, 573, 573, 573, 583, 619, 619, 666, 666, 666, 707]}, "dispersion_cm-1": {"(ζ, 0, 0)": {"ζ = 0": [0, 0, 0, 146, 146, 146, 187, 187, 187, 194, 194, 194, 223, 223, 247, 247, 247, 255, 255, 255, 255, 286, 286, 286, 290, 290, 317, 317, 317, 376, 376, 376, 424, 424, 424, 434, 458, 458, 458, 512, 513, 523, 523, 527, 527, 527, 569, 569, 569, 570, 570, 570, 580, 580, 606, 606, 606, 680, 680, 680], "ζ = 1/2*": [100, 100, 148, 150, 155, 173, 182, 190, 191, 193, 197, 204, 205, 210, 223, 224, 251, 254, 258, 268, 279, 279, 282, 318, 318, 319, 322, 329, 331, 349, 356, 380, 380, 394, 406, 458, 460, 476, 479, 508, 510, 514, 518, 531, 540, 552, 556, 559, 567, 568, 571, 580, 586, 590, 604, 605, 638, 685, 685, 692], "ζ = 1": [157, 157, 157, 162, 162, 162, 189, 189, 189, 190, 190, 190, 207, 207, 207, 239, 239, 239, 261, 261, 261, 272, 272, 272, 312, 332, 332, 350, 350, 350, 369, 369, 369, 373, 373, 474, 474, 474, 476, 507, 507, 507, 510, 510, 510, 544, 544, 544, 571, 571, 573, 573, 573, 583, 619, 619, 666, 666, 666, 707]}, "(ζ, ζ, 0)": {"ζ = 0": [0, 0, 0, 146, 146, 146, 187, 187, 187, 194, 194, 194, 223, 223, 247, 247, 247, 255, 255, 255, 255, 286, 286, 286, 290, 290, 317, 317, 317, 376, 376, 376, 424, 424, 424, 434, 458, 458, 458, 512, 513, 523, 523, 527, 527, 527, 569, 569, 569, 570, 570, 570, 580, 580, 606, 606, 606, 680, 680, 680], "ζ = 1/4*": [75, 84, 130, 149, 149, 153, 178, 186, 188, 191, 193, 202, 216, 225, 236, 240, 244, 248, 261, 270, 282, 286, 294, 298, 307, 315, 315, 318, 341, 356, 364, 374, 401, 402, 412, 442, 461, 467, 469, 509, 512, 525, 532, 534, 536, 558, 559, 560, 569, 569, 572, 581, 586, 591, 595, 602, 611, 685, 688, 692], "ζ = 1/2": [132, 134, 139, 140, 159, 163, 165, 183, 191, 194, 204, 208, 215, 218, 232, 246, 256, 258, 274, 274, 286, 287, 294, 295, 314, 317, 320, 331, 338, 354, 362, 370, 374, 382, 404, 452, 465, 477, 483, 500, 514, 531, 542, 544, 549, 550, 554, 559, 562, 566, 572, 577, 592, 595, 595, 601, 675, 677, 689, 694]}, "(ζ, ζ, ζ)": {"ζ = 0": [0, 0, 0, 146, 146, 146, 187, 187, 187, 194, 194, 194, 223, 223, 247, 247, 247, 255, 255, 255, 255, 286, 286, 286, 290, 290, 317, 317, 317, 376, 376, 376, 424, 424, 424, 434, 458, 458, 458, 512, 513, 523, 523, 527, 527, 527, 569, 569, 569, 570, 570, 570, 580, 580, 606, 606, 606, 680, 680, 680], "ζ = 1/2*": [146, 146, 146, 158, 158, 171, 171, 171, 185, 185, 185, 199, 231, 231, 231, 259, 259, 259, 289, 294, 294, 294, 302, 302, 325, 325, 325, 329, 329, 352, 352, 352, 373, 373, 373, 448, 480, 480, 480, 536, 536, 536, 536, 543, 543, 551, 551, 551, 575, 575, 575, 590, 590, 590, 591, 591, 682, 696, 696, 696], "ζ = 1": [157, 157, 157, 162, 162, 162, 189, 189, 189, 190, 190, 190, 207, 207, 207, 239, 239, 239, 261, 261, 261, 272, 272, 272, 312, 332, 332, 350, 350, 350, 369, 369, 369, 373, 373, 474, 474, 474, 476, 507, 507, 507, 510, 510, 510, 544, 544, 544, 571, 571, 573, 573, 573, 583, 619, 619, 666, 666, 666, 707]}}, "density_of_states": {"bin_width_cm-1": 40, "percent_of_modes": [0, 0, 1, 7, 10, 8, 8, 9, 8, 6, 1, 5, 5, 10, 12, 2, 2, 4]}, "mean_frequency_cm-1": 384, "mean_frequency_by_element_cm-1": {"Ca": 217, "Cu": 222, "Mn": 323, "O": 459}, "debye_temperature_of_the_mean_frequency_K": 737, "widest_gap_cm-1": 10, "branch_groups": [{"branches": 35, "range_cm-1": [0, 424], "kinetic_energy_percent": {"O": 38, "Mn": 29, "Cu": 24}}, {"branches": 4, "range_cm-1": [434, 491], "kinetic_energy_percent": {"O": 82, "Mn": 16}}, {"branches": 21, "range_cm-1": [499, 707], "kinetic_energy_percent": {"O": 92}}], "zero_point_energy_meV_per_atom": 71.4, "vibrational_free_energy_meV_per_atom": {"50 K": 71, "100 K": 71, "200 K": 64, "298 K": 51, "600 K": -24, "1000 K": -179}, "vibrational_entropy_J_per_K_mol_atoms": {"50 K": 0.4, "100 K": 2.7, "200 K": 9.5, "298 K": 16.1, "600 K": 30.8, "1000 K": 42.9}, "isochoric_heat_capacity_J_per_K_mol_atoms": {"50 K": 1.3, "100 K": 6.0, "200 K": 14.1, "298 K": 18.5, "600 K": 23.0, "1000 K": 24.2}, "isochoric_specific_heat_at_298_K_J_per_g_K": 0.577, "mean_on_site_force_constant_N_per_m": {"Ca": 119, "Cu": 231, "Mn": 384, "O": 221}, "rms_displacement_along_one_axis_at_298_K_Å": {"Ca": 0.071, "Cu": 0.063, "Mn": 0.05, "O": 0.068}, "rms_displacement_along_one_axis_at_0_K_Å": {"Ca": 0.046, "Cu": 0.038, "Mn": 0.033, "O": 0.052}}, "ground_state": {"method": "r²SCAN+U", "program": "dft", "energy_above_hull_meV_per_atom": 1, "magnetic_order": "ferrimagnetic"}, "notes_on_the_results": {"notes": ["The zone's boundary is listed only where a wave doubles the cell. The softest mode there has 52% of its kinetic energy on Cu, 20% on Mn, 14% on Ca and 14% on O, and moves the atoms mostly across the wavevector. Cu moves furthest.", "It's calculated as a metal, without LO–TO splitting, so if the real crystal has a gap, the top of each band of modes may be too low.", "The remaining notes are on the crystal's structure and ground state.", "The crystal has moments on Cu, which has no U, and in our tests on such compounds so narrow a gap in r²SCAN+U was typically a seventh of HSE06's."]}, "run_times": {"this_property": ["r²SCAN+U single point (20 atoms, 6×6×6 k-mesh, spin-polarised): 35 s on 4 vCPUs (AMD EPYC).", "r²SCAN+U single point, 29 runs (spin-polarised): from 49 s (20 atoms, 6×6×6 k-mesh) to 2.9 min (40 atoms, 108 k-points) on 16 vCPUs, summing to 58 min.", "phonopy, phonon spectrum and thermal properties from given force constants (20 atoms): 2 s on 4 vCPUs (AMD EPYC).", "phonopy, phonon density of states from given force constants (20 atoms): 2 s on 4 vCPUs (AMD EPYC).", "phonopy, phonon dispersion from given force constants (20 atoms): 2 s on 4 vCPUs (AMD EPYC).", "Together these used 15 vCPU-hours."]}}